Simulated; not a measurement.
{"formula": "ZnIn2Te4", "space_group": "I-4", "property": "a U for most anions' p and metals' d shells, and the gap", "method": {"name": "ACBN0, starting from the crystal as relaxed in r²SCAN+rVV10", "program": "Octopus 16.4; Quantum ESPRESSO 7.5", "run_in": "PBEsol+U by ACBN0", "as_run": ["Octopus calculated a U, less its J, for each shell below, from its own orbitals and occupations by ACBN0, self-consistently in PBEsol, without spin or spin–orbit coupling and with no atom moved."], "by_quantity": ["band gap: PBEsol with ACBN0's U's"], "in_general": "ACBN0 gives most anions' p shells and most metals' filled or filling d shells a U, from their Hartree–Fock energy, self-consistently in PBEsol without spin–orbit coupling. Its orbitals aren't orthogonalised, which can change gaps by 1 eV. A magnet starts from its ground state's order, and its orbitals' states aren't searched. On 67 crystals, four magnetic, our tests missed measured gaps by 0.5 eV on average, and by up to 2.4. Octopus calculates the U's and the bands, and Quantum ESPRESSO checks the gap with the same U's. Our own scripts read the gaps from them."}, "notes": ["Octopus calculated a U, less its J, for each shell below, from its own orbitals and occupations by ACBN0, self-consistently in PBEsol, without spin or spin–orbit coupling and with no atom moved.", "The band edges were sought on the k-mesh, and at the ground state's own edges and nearest valleys."], "structure": {"cell": {"a": 6.157, "c": 12.335}, "sites": [["Zn", "2a", 0, 0, 0], ["In", "2b", 0, 0, 0.5], ["In", "2c", 0, 0.5, 0.25], ["Te", "8g", 0.2134, 0.2648, 0.8676]], "relaxed_in": "r²SCAN+rVV10", "starting_structure": "a calculated one from the Materials Project"}, "values": {"band_gap_by_ACBN0_in_eV": 1.48, "mean_U_of_the_most_electronegative_anion's_p_shell_by_ACBN0_in_eV": 3.9}, "notes_on_the_results": {"notes": ["Hubbard U: In1 4d 16.06, In2 4d 16.06, Zn 3d 18.34 and Te 5p 3.92 eV. No other shell gets one. A state counts towards a U by its share on that shell, so the U is smaller, often by half, where the shell's band mixes with another.", "Band gap: those U's give 1.48 eV (Quantum ESPRESSO, which checks it, gives 1.51 eV). It is direct. In plain PBEsol, on the same structure, the gap is 0.87 eV."]}, "run_times": {"this_calculation": ["Octopus, PBEsol ACBN0 self-consistent DFT+U ground state with a second run without U (7 atoms, 32 k-points, 46×36×46 real-space grid): 20 min on 16 vCPUs (AMD EPYC)."]}}